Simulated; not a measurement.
{"material": "amorphous SiO₂/largely crystalline HfO₂ with an oxide layer of 50% La and 50% Tm", "family": "dipole layers between amorphous silica and largely crystalline hafnia", "design": {"dopant": "La", "codopant": "Tm", "share": 50}, "added_cations_1e14_per_cm2": {"La": 3.63, "Tm": 3.63}, "method": "Learned potentials made this structure. NEP89 quenched the two films, and PET-MAD relaxed them, and then, with every mass set to 25 u, melted the middle of the stack at 5000 K, held it at 3200 K for 4.5 ps, cooled it to 1400 K in 9 ps and then to 100 K, and relaxed it. r²SCAN in our DFT code at 500 eV (PAW, Γ point, dipole correction) then relaxed it for up to 12 steps, towards 0.12 eV/Å. Atoms tagged 0 stayed where the potentials put them, and those tagged 2 moved as one body. The undoped stacks' and crystalline oxides' values were calculated beforehand in our DFT code, with the same PAW files. A threshold shift is the vacuum step of a blank, which is the same stack with a layer of HfO₂, less this stack's. The learned potential is poor for open 4f shells, so it melted Lu in place of Tm, and only the DFT relaxation tells the two apart. There Tm is trivalent, with its 4f electrons held in the core, so their levels are left out of the gap.", "check_against_measurements": "This method missed its check: for six elements, differences between mean shifts were 0.32 V off, where 0.25 was allowed and predicting no change gives 0.44. That supports a large change's direction, and not its size. The other quantities are unchecked. No measured shift was compared for Tm.", "limits": "There is no silicon channel, gate metal or fixed charge, and the layer was put at the interface by hand. The potentials have no explicit long-range electrostatics. PET-MAD's energies favour large dipoles more than r²SCAN's do, so it probably exaggerates differences between layers. The slab's free faces can set its gap. The melt's height is fixed by an assumed volume for each oxide, which the added thickness mostly repeats.", "note": "This is one small glass. Its step scatters from glass to glass by 0.6 to 1.2 V, depending on the layer, so only the mean of many is a prediction. A state's shares are as our DFT code divides it among the atoms, and another division would give other shares.", "caution": "Some of these results are doubtful; see the notes after them.", "zero_of_the_shifts": "The blank only adds HfO₂ to HfO₂, which should shift nothing, yet its vacuum step lies 0.26 ± 0.05 V from that of the stack with no layer, for an unknown cause. So the zero of these shifts is unsure by about that much, and those from the blank were mostly more negative than the measured ones.", "threshold_shift_of_all_cells_V": {"mean": -0.441, "standard_error": 0.075, "cells": 128, "mean_from_the_stack_with_no_layer": -0.177}, "r2SCAN": {"vacuum_step_hafnia_less_silica_eV": -0.178, "slab_gap_eV": 3.981, "highest_filled_state_shares": {"O": 0.95, "Si": 0.01, "Hf": 0.02, "La": 0.01, "Tm": 0.01}, "lowest_empty_state_shares": {"O": 0.64, "Si": 0.33, "Hf": 0.0, "La": 0.02, "Tm": 0.02}, "threshold_shift_V": -1.613, "largest_force_left_eV_per_angstrom": 0.073, "dopants": {"La": {"effective_coordination_number": 5.53, "oxygen_bond_angstrom": 2.476, "share_of_its_oxygens_on_Si": 0.53, "share_of_its_oxygens_on_Hf": 0.63}, "Tm": {"effective_coordination_number": 5.4, "oxygen_bond_angstrom": 2.215, "share_of_its_oxygens_on_Si": 0.55, "share_of_its_oxygens_on_Hf": 0.45}}, "Si_O_Si_bridges": 40, "oxygens_on_one_Si": 16, "O_O_bonds": 0}, "structure_from_the_learned_potentials": {"cell_angstrom": [10.5, 10.5, 29.0], "elements": "O O Si O Si O Si O O O O Si O Si O O Si O O O O O O Si O O O O Si O O O Si Si Si O O Si O O Si O Si O O Si Si O O Si O Si Si O Si Si O O O O O O O O O O O Si O O Si Si Hf O O Hf O Hf Hf O O O O O O Hf O Hf O O O O O Hf Hf O Hf Hf O O Hf Hf O O Hf Hf Hf O O Hf O Hf O O O O O O Hf Hf O O O Hf O Hf O O O O O O O O O O O O Hf O O O Hf Hf O La O La O O O O O O Tm Tm La Tm La O Tm O O O", "tags": "11100011000100101010111111001111011110100100110001010000101110011011010122222211221222221121222212211121121121211122221212121121112111112112112111111111111111111111", "positions_angstrom": [[7.53, 2.691, 10.193], [3.186, 3.555, 9.558], [9.503, 6.701, 10.185], [10.055, 2.446, 8.886], [4.059, 4.326, 5.936], [10.076, 6.903, 7.728], [4.244, 7.162, 10.522], [6.814, 0.632, 11.867], [9.13, 8.247, 5.85], [6.52, 6.773, 7.691], [8.006, 0.011, 5.782], [5.799, 0.554, 13.161], [5.602, 4.932, 5.87], [1.937, 6.441, 5.628], [0.595, 7.439, 9.697], [5.473, 0.71, 6.519], [4.962, 4.58, 11.808], [7.048, 4.171, 7.923], [8.026, 3.884, 19.13], [9.766, 10.467, 7.634], [8.829, 0.449, 10.107], [5.546, 7.854, 9.786], [4.432, 1.327, 12.968], [3.666, 2.046, 9.192], [5.27, 2.232, 8.954], [4.632, 6.188, 11.78], [3.003, 5.303, 5.09], [2.064, 6.485, 7.254], [8.03, 1.456, 11.147], [5.829, 4.177, 13.097], [1.148, 4.65, 8.671], [3.529, 3.734, 12.073], [3.913, 1.186, 6.363], [10.142, 6.897, 13.473], [6.406, 3.386, 9.283], [5.78, 9.598, 13.879], [3.29, 8.302, 11.084], [9.46, 9.825, 6.144], [5.666, 4.409, 10.324], [7.665, 1.368, 7.976], [1.809, 9.397, 5.886], [8.213, 7.52, 9.571], [6.841, 5.403, 6.868], [6.835, 9.361, 7.895], [6.442, 1.446, 14.446], [0.135, 3.811, 9.653], [6.793, 7.977, 8.75], [0.389, 10.054, 5.361], [3.007, 0.001, 5.653], [2.367, 2.644, 11.578], [3.948, 2.685, 5.644], [2.764, 4.878, 8.753], [1.074, 7.456, 8.089], [0.328, 6.162, 5.324], [9.141, 1.09, 8.651], [9.542, 6.713, 6.202], [1.779, 2.047, 12.998], [3.537, 4.511, 7.417], [10.464, 0.71, 14.538], [4.52, 6.638, 16.104], [9.569, 5.073, 9.98], [3.166, 1.264, 7.808], [1.465, 8.93, 7.449], [1.0, 3.355, 10.946], [3.318, 6.215, 9.493], [2.218, 7.992, 5.124], [9.011, 2.105, 12.204], [4.159, 5.042, 16.337], [8.254, 5.712, 6.088], [2.974, 1.448, 10.555], [6.946, 0.243, 7.025], [1.213, 0.571, 13.482], [9.94, 8.83, 23.472], [2.936, 2.332, 21.903], [8.185, 4.736, 23.899], [8.188, 0.922, 22.384], [9.934, 2.334, 21.9], [4.687, 0.922, 22.387], [3.149, 4.741, 19.708], [1.278, 5.501, 20.134], [2.936, 7.58, 21.887], [1.188, 9.974, 23.904], [5.594, 4.282, 16.136], [8.191, 9.978, 23.905], [9.938, 5.053, 22.084], [6.438, 8.831, 23.476], [6.436, 10.307, 22.095], [1.19, 6.168, 22.367], [4.83, 8.713, 19.813], [4.644, 5.969, 20.276], [4.684, 9.978, 23.91], [6.346, 6.333, 18.094], [9.943, 7.58, 21.884], [2.938, 3.586, 23.485], [6.437, 3.589, 23.48], [8.186, 2.292, 23.856], [1.198, 1.747, 18.616], [9.936, 3.586, 23.482], [9.939, 10.307, 22.088], [1.506, 6.585, 16.161], [6.311, 10.163, 19.716], [6.511, 5.151, 19.693], [4.689, 2.29, 23.86], [0.073, 3.394, 18.491], [2.818, 0.259, 16.302], [1.188, 0.921, 22.382], [4.932, 7.85, 17.869], [1.081, 8.473, 19.813], [1.188, 7.532, 23.843], [9.818, 4.973, 19.567], [1.188, 4.73, 23.9], [0.977, 7.62, 17.85], [8.25, 6.094, 20.29], [4.627, 0.73, 20.245], [6.438, 5.054, 22.079], [8.191, 7.538, 23.838], [6.433, 2.333, 21.9], [2.94, 5.05, 22.086], [9.981, 9.775, 19.735], [8.188, 6.171, 22.365], [3.289, 5.015, 17.738], [4.689, 4.735, 23.901], [9.739, 8.698, 18.018], [2.938, 8.829, 23.475], [1.18, 0.459, 20.279], [2.897, 9.375, 19.966], [1.184, 2.287, 23.857], [8.179, 10.425, 20.334], [9.792, 8.264, 14.216], [10.109, 5.98, 17.898], [6.44, 7.583, 21.886], [2.911, 0.246, 18.397], [5.128, 3.697, 19.284], [9.9, 0.795, 18.417], [8.131, 0.518, 16.175], [7.478, 8.234, 15.762], [4.691, 7.537, 23.838], [8.794, 3.652, 16.233], [4.551, 1.953, 18.542], [2.938, 10.305, 22.091], [6.483, 1.342, 18.532], [2.758, 2.821, 19.282], [4.688, 6.169, 22.366], [6.432, 9.885, 15.809], [4.37, 9.25, 16.312], [0.741, 4.456, 16.18], [1.57, 1.846, 16.664], [2.866, 7.787, 14.785], [1.368, 9.188, 16.525], [9.603, 5.611, 14.3], [6.371, 9.296, 17.904], [0.863, 10.204, 12.198], [4.355, 1.612, 16.508], [2.424, 10.326, 14.352], [9.682, 9.52, 15.884], [8.378, 2.212, 17.843], [7.532, 5.856, 15.997], [1.314, 8.374, 11.545], [8.639, 2.225, 14.361], [9.693, 7.051, 11.784], [4.647, 2.92, 14.382], [1.283, 6.992, 13.184], [2.976, 7.87, 18.41], [3.159, 4.398, 15.221]]}, "structure_after_r2SCAN": {"cell_angstrom": [10.5, 10.5, 29.0], "elements": "O O Si O Si O Si O O O O Si O Si O O Si O O O O O O Si O O O O Si O O O Si Si Si O O Si O O Si O Si O O Si Si O O Si O Si Si O Si Si O O O O O O O O O O O Si O O Si Si Hf O O Hf O Hf Hf O O O O O O Hf O Hf O O O O O Hf Hf O Hf Hf O O Hf Hf O O Hf Hf Hf O O Hf O Hf O O O O O O Hf Hf O O O Hf O Hf O O O O O O O O O O O O Hf O O O Hf Hf O La O La O O O O O O Tm Tm La Tm La O Tm O O O", "tags": "11100011000100101010111111001111011110100100110001010000101110011011010122222211221222221121222212211121121121211122221212121121112111112112112111111111111111111111", "positions_angstrom": [[7.508, 2.682, 10.153], [3.176, 3.568, 9.542], [9.535, 6.731, 10.188], [10.055, 2.446, 8.886], [4.059, 4.326, 5.936], [10.076, 6.903, 7.728], [4.24, 7.199, 10.513], [6.7, 0.522, 11.583], [9.13, 8.247, 5.85], [6.52, 6.773, 7.691], [8.006, 0.011, 5.782], [5.776, 0.475, 12.937], [5.602, 4.932, 5.87], [1.937, 6.441, 5.628], [0.62, 7.469, 9.679], [5.473, 0.71, 6.519], [5.041, 4.635, 11.748], [7.048, 4.171, 7.923], [8.333, 4.086, 18.864], [9.766, 10.467, 7.634], [8.813, 0.388, 10.053], [5.53, 7.874, 9.758], [4.478, 1.379, 12.872], [3.673, 2.064, 9.172], [5.262, 2.269, 8.906], [4.686, 6.252, 11.779], [3.003, 5.303, 5.09], [2.064, 6.485, 7.254], [7.966, 1.387, 11.052], [5.985, 4.2, 12.954], [1.145, 4.65, 8.652], [3.607, 3.819, 11.998], [3.913, 1.186, 6.363], [10.441, 7.038, 13.382], [6.401, 3.405, 9.257], [5.646, 9.517, 13.644], [3.334, 8.363, 11.112], [9.46, 9.825, 6.144], [5.675, 4.49, 10.236], [7.665, 1.368, 7.976], [1.809, 9.397, 5.886], [8.216, 7.521, 9.574], [6.841, 5.403, 6.868], [6.835, 9.361, 7.895], [6.628, 1.27, 14.137], [0.14, 3.818, 9.658], [6.793, 7.977, 8.75], [0.389, 10.054, 5.361], [3.007, 0.001, 5.653], [2.443, 2.717, 11.537], [3.948, 2.685, 5.644], [2.757, 4.9, 8.746], [1.074, 7.456, 8.089], [0.328, 6.162, 5.324], [9.141, 1.09, 8.651], [9.542, 6.713, 6.202], [1.913, 2.168, 12.991], [3.537, 4.511, 7.417], [10.595, 0.82, 14.4], [5.065, 6.781, 15.713], [9.596, 5.098, 9.995], [3.166, 1.264, 7.808], [1.465, 8.93, 7.449], [1.029, 3.385, 10.941], [3.309, 6.239, 9.502], [2.218, 7.992, 5.124], [8.964, 2.015, 12.087], [4.559, 5.258, 16.076], [8.254, 5.712, 6.088], [3.02, 1.478, 10.544], [6.946, 0.243, 7.025], [1.306, 0.66, 13.329], [10.284, 9.238, 23.058], [3.28, 2.74, 21.49], [8.529, 5.144, 23.485], [8.532, 1.33, 21.97], [10.278, 2.743, 21.487], [5.031, 1.33, 21.973], [3.51, 4.988, 19.406], [1.6, 5.813, 19.704], [3.28, 7.988, 21.473], [1.532, 10.382, 23.49], [5.868, 4.293, 16.016], [8.535, 10.387, 23.491], [10.282, 5.461, 21.67], [6.782, 9.239, 23.062], [6.78, 10.715, 21.681], [1.533, 6.576, 21.953], [5.144, 9.036, 19.518], [4.999, 6.322, 19.871], [5.028, 10.386, 23.496], [6.706, 6.519, 17.816], [10.287, 7.989, 21.47], [3.282, 3.994, 23.071], [6.781, 3.997, 23.066], [8.529, 2.701, 23.442], [1.525, 1.955, 18.152], [10.28, 3.995, 23.069], [10.283, 10.715, 21.675], [1.955, 6.861, 15.873], [6.629, 10.469, 19.352], [6.841, 5.332, 19.412], [5.033, 2.699, 23.446], [0.308, 3.529, 18.198], [3.057, 0.3, 15.976], [1.532, 1.329, 21.969], [5.207, 7.97, 17.678], [1.415, 8.795, 19.518], [1.532, 7.94, 23.429], [10.141, 5.183, 19.215], [1.532, 5.138, 23.487], [1.325, 7.805, 17.581], [8.595, 6.362, 19.898], [4.953, 1.06, 19.867], [6.782, 5.462, 21.665], [8.534, 7.946, 23.424], [6.777, 2.741, 21.486], [3.283, 5.459, 21.673], [10.304, 10.024, 19.382], [8.532, 6.579, 21.951], [3.763, 5.451, 17.491], [5.033, 5.143, 23.487], [9.954, 8.754, 17.858], [3.281, 9.237, 23.061], [1.486, 0.811, 19.891], [3.221, 9.676, 19.64], [1.527, 2.696, 23.443], [8.526, 10.925, 19.873], [10.173, 8.449, 14.051], [10.409, 6.126, 17.497], [6.784, 7.992, 21.472], [3.264, 0.528, 18.051], [5.391, 3.914, 19.102], [10.308, 0.862, 17.859], [8.287, 0.715, 15.996], [7.82, 8.498, 15.43], [5.035, 7.945, 23.424], [9.021, 3.816, 16.001], [4.83, 2.214, 18.135], [3.282, 10.713, 21.677], [6.743, 1.598, 18.147], [3.033, 3.162, 18.714], [5.032, 6.578, 21.952], [6.627, 10.015, 15.546], [4.573, 9.318, 16.073], [1.082, 4.727, 15.826], [1.949, 2.034, 16.214], [3.494, 7.849, 14.237], [1.551, 9.486, 16.475], [9.939, 5.751, 14.21], [6.623, 9.468, 17.594], [0.89, 10.507, 11.937], [4.662, 1.664, 16.131], [2.493, 10.236, 14.052], [9.862, 9.706, 15.793], [8.722, 2.361, 17.629], [7.903, 6.007, 15.855], [1.305, 8.598, 11.463], [8.76, 2.32, 14.225], [9.781, 7.138, 11.754], [4.814, 2.944, 14.288], [1.538, 7.06, 12.963], [3.281, 8.097, 18.193], [3.503, 4.632, 14.996]]}, "notes_on_the_results": {"known_limit": "Where our DFT code holds a lanthanide's 4f shell in the core, it uses pslibrary's PAW files with an added f projector. That projector was set by agreement with VASP, so a repeat in VASP isn't wholly independent. "}, "run_times": ["melt and quench of 2 cells with the learned potential PET-MAD, 64 runs (164 atoms): 2,121 to 5,505 s each on 4 vCPUs (AMD EPYC, Intel Xeon).", "r²SCAN relaxation in our DFT code, 128 runs (164 atoms): 119 to 1,366 s each on 16 vCPUs (AMD EPYC, Intel Xeon).", "HSE06 single point in our DFT code, 4 runs (164 atoms): 464 to 1,400 s each on 16 vCPUs (AMD EPYC, Intel Xeon)."]}